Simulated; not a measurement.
{"material": "amorphous SiO₂/largely crystalline HfO₂ with an oxide layer of 75% Pb and 25% Sc", "family": "dipole layers between amorphous silica and largely crystalline hafnia", "design": {"dopant": "Sc", "codopant": "Pb", "share": 75}, "added_cations_1e14_per_cm2": {"Pb": 5.44, "Sc": 1.81}, "method": "Learned potentials made this structure. NEP89 quenched the two films, and PET-MAD relaxed them, and then, with every mass set to 25 u, melted the middle of the stack at 5000 K, held it at 3200 K for 4.5 ps, cooled it to 1400 K in 9 ps and then to 100 K, and relaxed it. r²SCAN at 500 eV (PAW, Γ point, dipole correction) then relaxed it for up to 12 steps, towards 0.12 eV/Å. Atoms tagged 0 stayed where the potentials put them, and those tagged 2 moved as one body. The undoped stacks' and crystalline oxides' values were calculated beforehand in the DFT code, with the same PAW files. A threshold shift is the vacuum step of a blank, which is the same stack with a layer of HfO₂, less this stack's.", "check_against_measurements": "This method missed its check: for six elements, differences between mean shifts were 0.32 V off, where 0.25 was allowed and predicting no change gives 0.44. That supports a large change's direction, and not its size. The other quantities are unchecked. No measured shift was compared for Pb. Measured with Sc alone, in other stacks: −0.05 V for a whole film of its oxide, with fixed charge taken out (Adachi et al., ECS Transactions 11(4), 157, 2007).", "limits": "There is no silicon channel, gate metal or fixed charge, and the layer was put at the interface by hand. The potentials have no explicit long-range electrostatics. PET-MAD's energies favour large dipoles more than r²SCAN's do, so it probably exaggerates differences between layers. The slab's free faces can set its gap. The melt's height is fixed by an assumed volume for each oxide, which the added thickness mostly repeats.", "note": "This is one small glass. Its step scatters from glass to glass by 0.6 to 1.2 V, depending on the layer, so only the mean of many is a prediction. A state's shares are as the DFT code divides it among the atoms, and another division would give other shares.", "zero_of_the_shifts": "The blank only adds HfO₂ to HfO₂, which should shift nothing, yet its vacuum step lies 0.26 ± 0.05 V from that of the stack with no layer, for an unknown cause. So the zero of these shifts is unsure by about that much, and those from the blank were mostly more negative than the measured ones.", "threshold_shift_of_all_cells_V": {"mean": -0.781, "standard_error": 0.069, "cells": 127, "mean_from_the_stack_with_no_layer": -0.507}, "r2SCAN": {"vacuum_step_hafnia_less_silica_eV": -0.839, "slab_gap_eV": 3.242, "highest_filled_state_shares": {"O": 0.68, "Si": 0.01, "Hf": 0.02, "Sc": 0.01, "Pb": 0.29}, "lowest_empty_state_shares": {"O": 0.35, "Si": 0.03, "Hf": 0.02, "Sc": 0.01, "Pb": 0.6}, "threshold_shift_V": -0.589, "largest_force_left_eV_per_angstrom": 0.249, "dopants": {"Pb": {"effective_coordination_number": 2.84, "oxygen_bond_angstrom": 2.261, "share_of_its_oxygens_on_Si": 0.43, "share_of_its_oxygens_on_Hf": 0.5}, "Sc": {"effective_coordination_number": 4.67, "oxygen_bond_angstrom": 2.046, "share_of_its_oxygens_on_Si": 0.1, "share_of_its_oxygens_on_Hf": 0.9}}, "Si_O_Si_bridges": 45, "oxygens_on_one_Si": 6, "O_O_bonds": 0}, "structure_from_the_learned_potentials": {"cell_angstrom": [10.5, 10.5, 29.0], "elements": "O Si Si Si O O O Si O O O Si Si O Si O Si Si Si O Si O O Si O O O Si Si O O O O O Si O O Si O O Si O O O O Si O O Si O O O O Si O Si O O O Si Si O O Si O O O O O O O O O O O O O O O Hf O O O Hf O O O Hf O O Hf O Hf O O O O Hf O O O Hf O O Hf O O Hf Hf Hf O O O Hf O Hf O O O O O Hf Hf Hf Hf O O O Hf Hf O O Hf O O O Hf Hf Hf O Hf O O O O O Sc Pb Pb O O O O Pb O O Sc Pb Pb O Pb", "tags": "00111100000110111001000110100110001110100111110011010100111110001101111012212111111212121221211121122221122121122121221212122111122212221121222111111111111111111", "positions_angstrom": [[3.377, 3.662, 5.72], [4.443, 4.417, 6.704], [7.234, 6.683, 8.828], [2.765, 0.113, 12.919], [8.12, 7.128, 12.242], [1.118, 6.121, 12.04], [4.053, 10.207, 8.169], [3.452, 9.07, 7.166], [10.32, 10.194, 5.534], [0.429, 7.787, 6.817], [9.6, 4.135, 7.032], [5.148, 1.803, 13.869], [5.266, 10.238, 9.236], [0.727, 4.237, 5.076], [4.885, 4.462, 12.313], [5.169, 8.91, 10.17], [4.304, 8.715, 11.522], [1.226, 7.245, 8.165], [0.24, 4.218, 8.15], [3.62, 5.421, 12.598], [5.361, 7.169, 6.648], [0.87, 9.965, 7.989], [9.397, 2.346, 5.043], [7.856, 9.527, 9.535], [0.734, 1.181, 9.893], [4.699, 8.564, 6.262], [8.012, 2.244, 10.861], [9.644, 3.925, 5.445], [10.428, 0.563, 8.664], [3.11, 7.661, 11.354], [6.716, 10.048, 8.513], [4.219, 6.012, 6.581], [7.773, 5.666, 7.676], [6.551, 6.678, 5.656], [1.335, 2.102, 11.061], [4.881, 3.902, 10.784], [9.917, 3.742, 9.467], [0.819, 9.331, 6.489], [3.915, 0.762, 13.865], [2.749, 7.837, 8.004], [1.814, 3.294, 5.923], [8.137, 7.954, 9.351], [1.816, 1.319, 12.386], [5.236, 8.395, 12.784], [6.289, 5.202, 12.613], [2.619, 6.135, 11.519], [6.019, 4.172, 6.312], [0.948, 5.666, 8.262], [6.834, 1.165, 11.23], [5.57, 1.084, 10.178], [9.992, 1.498, 7.41], [2.013, 9.444, 13.691], [1.41, 1.772, 5.513], [3.605, 4.023, 9.768], [2.364, 9.515, 6.038], [7.235, 5.285, 6.166], [5.38, 2.007, 15.447], [2.514, 2.934, 10.325], [0.629, 7.8, 9.541], [9.246, 3.364, 10.902], [7.508, 5.756, 11.687], [4.112, 3.984, 8.229], [5.928, 7.349, 8.176], [10.37, 1.303, 5.829], [6.946, 5.842, 10.163], [0.054, 2.876, 11.724], [1.483, 3.366, 7.521], [7.478, 10.104, 11.102], [3.528, 10.139, 11.578], [8.683, 4.64, 11.687], [2.924, 5.452, 10.072], [8.346, 4.826, 5.05], [6.862, 6.708, 18.306], [3.477, 5.34, 22.14], [10.476, 0.09, 22.136], [8.676, 1.587, 20.228], [6.975, 7.868, 21.949], [1.704, 3.864, 19.321], [3.904, 4.075, 17.924], [3.349, 8.033, 19.786], [5.219, 6.688, 20.331], [8.698, 0.55, 16.483], [1.591, 9.173, 19.538], [10.476, 3.866, 23.525], [1.882, 1.487, 20.301], [8.725, 2.573, 23.896], [6.993, 4.224, 18.426], [1.726, 1.203, 22.419], [9.473, 3.821, 18.806], [5.225, 7.825, 23.905], [3.477, 3.865, 23.522], [5.157, 9.183, 20.158], [5.228, 1.202, 22.419], [8.693, 9.232, 20.187], [1.768, 6.802, 20.379], [1.984, 1.248, 16.253], [3.475, 2.614, 21.936], [8.65, 0.02, 18.447], [5.228, 1.433, 20.278], [1.73, 5.013, 23.956], [3.476, 0.087, 22.133], [8.726, 6.458, 22.436], [1.725, 2.572, 23.89], [6.862, 9.425, 18.272], [2.054, 5.309, 17.767], [8.726, 10.269, 23.953], [10.477, 5.342, 22.144], [6.994, 8.088, 19.84], [10.475, 9.122, 23.532], [1.888, 0.065, 17.947], [3.586, 6.598, 18.299], [5.226, 2.572, 23.891], [10.469, 2.618, 21.938], [8.666, 5.568, 18.278], [5.227, 5.012, 23.955], [10.453, 7.944, 19.823], [10.467, 7.869, 21.95], [8.723, 7.826, 23.911], [1.682, 6.608, 16.166], [6.975, 2.616, 21.937], [5.163, 3.95, 20.171], [8.726, 1.206, 22.422], [6.891, 2.724, 19.814], [5.228, 6.454, 22.433], [6.978, 3.865, 23.524], [9.136, 6.002, 16.378], [9.652, 8.728, 18.022], [0.234, 6.389, 18.373], [5.243, 0.052, 18.72], [3.476, 9.121, 23.528], [6.978, 5.341, 22.141], [1.727, 10.268, 23.95], [0.1, 2.519, 19.777], [5.225, 10.268, 23.951], [1.723, 7.826, 23.903], [8.728, 5.014, 23.957], [5.304, 5.418, 18.774], [3.436, 2.826, 19.78], [6.976, 9.12, 23.531], [9.75, 2.816, 15.03], [1.726, 6.455, 22.433], [6.977, 0.088, 22.136], [3.474, 7.866, 21.948], [8.714, 6.605, 20.173], [1.276, 9.24, 16.566], [6.348, 1.302, 12.803], [3.398, 2.593, 16.425], [7.262, 8.826, 13.322], [0.3, 4.68, 14.68], [9.168, 10.359, 9.305], [0.072, 0.967, 18.477], [3.677, 9.407, 18.061], [3.633, 1.48, 18.21], [0.028, 0.737, 15.023], [4.667, 3.242, 13.327], [6.865, 1.423, 18.312], [10.49, 7.544, 16.658], [3.06, 8.358, 15.503], [0.182, 8.062, 11.58], [1.955, 4.005, 16.242], [7.788, 2.609, 16.195]]}, "structure_after_r2SCAN": {"cell_angstrom": [10.5, 10.5, 29.0], "elements": "O Si Si Si O O O Si O O O Si Si O Si O Si Si Si O Si O O Si O O O Si Si O O O O O Si O O Si O O Si O O O O Si O O Si O O O O Si O Si O O O Si Si O O Si O O O O O O O O O O O O O O O Hf O O O Hf O O O Hf O O Hf O Hf O O O O Hf O O O Hf O O Hf O O Hf Hf Hf O O O Hf O Hf O O O O O Hf Hf Hf Hf O O O Hf Hf O O Hf O O O Hf Hf Hf O Hf O O O O O Sc Pb Pb O O O O Pb O O Sc Pb Pb O Pb", "tags": "00111100000110111001000110100110001110100111110011010100111110001101111012212111111212121221211121122221122121122121221212122111122212221121222111111111111111111", "positions_angstrom": [[3.377, 3.662, 5.72], [4.443, 4.417, 6.704], [7.238, 6.686, 8.826], [2.958, 0.174, 12.973], [8.221, 7.116, 12.22], [1.136, 6.165, 11.962], [4.053, 10.207, 8.169], [3.452, 9.07, 7.166], [10.32, 10.194, 5.534], [0.429, 7.787, 6.817], [9.6, 4.135, 7.032], [5.322, 1.962, 13.837], [5.297, 10.248, 9.194], [0.727, 4.237, 5.076], [4.906, 4.537, 12.293], [5.21, 8.921, 10.124], [4.366, 8.704, 11.488], [1.226, 7.245, 8.165], [0.24, 4.218, 8.15], [3.659, 5.524, 12.542], [5.361, 7.169, 6.648], [0.87, 9.965, 7.989], [9.397, 2.346, 5.043], [7.86, 9.531, 9.503], [0.777, 1.169, 9.875], [4.699, 8.564, 6.262], [8.07, 2.235, 10.746], [9.644, 3.925, 5.445], [10.428, 0.563, 8.664], [3.098, 7.743, 11.282], [6.741, 10.05, 8.458], [4.219, 6.012, 6.581], [7.773, 5.666, 7.676], [6.551, 6.678, 5.656], [1.384, 2.078, 11.055], [4.899, 3.944, 10.776], [9.963, 3.748, 9.479], [0.819, 9.331, 6.489], [4.125, 0.875, 13.884], [2.749, 7.837, 8.004], [1.814, 3.294, 5.923], [8.146, 7.96, 9.327], [1.955, 1.292, 12.339], [5.321, 8.258, 12.69], [6.329, 5.235, 12.612], [2.642, 6.204, 11.459], [6.019, 4.172, 6.312], [0.948, 5.666, 8.262], [6.866, 1.206, 11.142], [5.601, 1.116, 10.094], [9.992, 1.498, 7.41], [2.346, 9.509, 13.866], [1.41, 1.772, 5.513], [3.617, 4.05, 9.766], [2.364, 9.515, 6.038], [7.235, 5.285, 6.166], [5.824, 2.268, 15.315], [2.517, 2.972, 10.321], [0.606, 7.809, 9.526], [9.293, 3.343, 10.897], [7.566, 5.75, 11.687], [4.112, 3.984, 8.229], [5.928, 7.349, 8.176], [10.37, 1.303, 5.829], [6.986, 5.851, 10.172], [0.077, 2.803, 11.729], [1.483, 3.366, 7.521], [7.469, 10.123, 11.058], [3.718, 10.174, 11.643], [8.705, 4.597, 11.696], [2.956, 5.495, 10.031], [8.346, 4.826, 5.05], [8.082, 7.376, 18.295], [4.698, 5.956, 22.125], [11.696, 0.705, 22.122], [9.87, 2.118, 20.255], [8.196, 8.483, 21.935], [2.819, 4.48, 19.341], [5.023, 4.757, 18.014], [4.576, 8.686, 19.793], [6.434, 7.322, 20.306], [9.792, 1.064, 16.526], [2.765, 9.792, 19.624], [11.697, 4.482, 23.511], [3.089, 2.1, 20.253], [9.946, 3.188, 23.882], [8.131, 4.869, 18.145], [2.947, 1.819, 22.405], [10.267, 4.486, 19.329], [6.446, 8.441, 23.89], [4.698, 4.48, 23.508], [6.372, 9.834, 20.209], [6.449, 1.818, 22.405], [9.902, 9.857, 20.229], [3.008, 7.365, 20.31], [3.006, 2.019, 16.519], [4.696, 3.229, 21.921], [9.846, 0.653, 18.529], [6.445, 2.105, 20.293], [2.951, 5.628, 23.942], [4.697, 0.702, 22.119], [9.947, 7.074, 22.422], [2.946, 3.188, 23.876], [8.05, 10.103, 18.329], [3.201, 6.055, 17.898], [9.947, 10.885, 23.939], [11.698, 5.958, 22.129], [8.196, 8.739, 19.86], [11.696, 9.738, 23.517], [3.095, 0.782, 18.145], [4.824, 7.303, 18.258], [6.447, 3.187, 23.877], [11.69, 3.233, 21.924], [9.78, 6.213, 18.279], [6.448, 5.627, 23.94], [11.642, 8.547, 19.829], [11.688, 8.485, 21.936], [9.944, 8.442, 23.897], [2.814, 7.319, 16.256], [8.196, 3.231, 21.922], [6.476, 4.61, 20.117], [9.946, 1.821, 22.407], [8.27, 3.49, 19.763], [6.449, 7.07, 22.418], [8.198, 4.48, 23.51], [10.294, 6.697, 16.374], [10.811, 9.339, 18.076], [1.342, 6.984, 18.386], [6.444, 0.731, 18.792], [4.697, 9.736, 23.514], [8.199, 5.956, 22.127], [2.948, 10.883, 23.936], [1.266, 3.181, 19.813], [6.446, 10.883, 23.937], [2.944, 8.442, 23.889], [9.949, 5.629, 23.943], [6.499, 6.07, 18.723], [4.686, 3.488, 19.796], [8.197, 9.736, 23.516], [10.703, 3.64, 15.888], [2.947, 7.071, 22.419], [8.198, 0.703, 22.122], [4.695, 8.481, 21.934], [9.879, 7.247, 20.171], [2.431, 9.975, 16.72], [6.423, 1.447, 12.692], [4.419, 3.306, 16.515], [7.305, 8.833, 13.238], [1.251, 5.334, 14.958], [9.184, 10.354, 9.315], [1.204, 1.645, 18.513], [4.856, 10.1, 18.174], [4.86, 2.16, 18.251], [1.113, 1.627, 15.325], [4.643, 3.338, 13.322], [8.091, 2.134, 18.31], [11.621, 8.286, 16.635], [4.048, 9.039, 15.524], [0.211, 8.104, 11.566], [3.018, 4.762, 16.39], [8.58, 2.953, 16.096]]}, "run_times": ["melt and quench of 2 cells with the learned potential PET-MAD, 64 runs (161 atoms): 2,574 to 8,389 s each on 4 vCPUs (AMD EPYC, Intel Xeon).", "r²SCAN relaxation, 128 runs (161 atoms): 114 to 1,259 s each on 16 vCPUs (AMD EPYC, Intel Xeon).", "HSE06 single point, 4 runs (161 atoms): 429 to 962 s each on 16 vCPUs (AMD EPYC, Intel Xeon)."]}